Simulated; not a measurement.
{"formula": "Hf2Pd2AlBi", "space_group": "I-42d", "property": "elastic stiffness", "method": {"name": "r²SCAN, from the stresses under strains of about 1% with the atoms relaxed, at 0 K", "program": "dft", "known_error": "In our tests of r²SCAN on semiconductors and insulators without moments, the bulk modulus was typically 6% from the measured one (167 crystals), and the shear modulus 4%, mostly too high (57). The strained cells have tetrahedra with Blöchl's correction."}, "notes": ["The constants are the independent ones, in Voigt's notation, with x along a and y in the plane of a and b.", "The first three moduli are a polycrystal's, as Hill's means of Reuss's and Voigt's bounds, and they give the sound speeds and the Debye temperature. The hydrostatic bulk modulus is a single crystal's, in the limit of zero pressure. The minimum conductivity is Cahill's estimate of what vibrations alone would carry in the same solid fully disordered, at high temperature, and isn't the crystal's.", "An elastically stable crystal can still have unstable vibrations.", "The values leave out spin–orbit coupling.", "The remaining notes are on the crystal's structure and ground state.", "Without spin–orbit coupling, the gap in r²SCAN of a compound of Pb, Bi or Po can be far wider than the real one, as it is in PbTe and Bi₂Te₃."], "values": {"bulk_modulus_GPa": 125, "shear_modulus_GPa": 58.0, "young_modulus_GPa": 151, "poisson_ratio": 0.3, "elastically_stable": true, "elastic_constants_GPa": {"C11": 189, "C12": 96.5, "C13": 93.0, "C33": 187, "C44": 67.3, "C66": 66.1}, "density_g_per_cm3": 10.7, "hydrostatic_bulk_modulus_GPa": 125, "bulk_modulus_bounds_GPa": [125, 125], "shear_modulus_bounds_GPa": [57.1, 58.9], "universal_anisotropy_index": 0.16, "bulk_over_shear_modulus": 2.16, "young_moduli_along_x_y_z_GPa": [125, 125, 126], "linear_compressibilities_along_x_y_z_per_TPa": [2.61, 2.61, 2.75], "longitudinal_sound_speed_km_per_s": 4.36, "transverse_sound_speed_km_per_s": 2.33, "mean_sound_speed_km_per_s": 2.6, "debye_temperature_K": 282, "minimum_lattice_thermal_conductivity_W_per_m_K": 0.66}, "structure": {"cell": {"a": 6.312, "c": 12.596}, "sites": [["Hf", "8c", 0, 0, 0.2441], ["Pd", "8d", 0.2341, 0.25, 0.125], ["Al", "4a", 0, 0, 0], ["Bi", "4b", 0, 0, 0.5]], "relaxed_in": "r²SCAN", "starting_structure": "a calculated one from the Open Quantum Materials Database"}, "ground_state": {"method": "r²SCAN", "program": "dft", "energy_above_hull_meV_per_atom": 16, "magnetic_order": "none"}, "run_times": {"this_property": ["r²SCAN relaxation in a fixed cell for the elastic constants, 4 runs (12 atoms, 11×11×11 k-mesh): from 70 s (4 steps) to 1.7 min (5 steps) on 16 vCPUs (AMD EPYC), summing to 5.4 min."]}}